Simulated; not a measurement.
{"formula": "TiMnAs", "space_group": "Pnma", "property": "magnetocrystalline anisotropy and orbital moments", "method": {"name": "r²SCAN with spin–orbit coupling, in the projected form, by second variation, summed by tetrahedra, without the spins' canting", "program": "dft", "known_error": "On 20 ferromagnetic metals in our tests, given their measured structures and orders, it had the measured easy direction for 16 and the anisotropy constant within a factor of two for 10, but another order can reverse its sign. r²SCAN has no unique form for spins that can tilt. On 60 random magnets with small cells, in the DFT code but with smearing, older PAW data and coarser k-meshes, the spin–orbit part in its multicollinear form, which we trust less, differed from the projected form's by a median of 21%, and had the other sign for 6."}, "notes": ["The anisotropy field is 2K/M, the magnetic hardness is √(K/μ₀M²), and the bound on the energy product is for a coercivity as large as that field.", "The anisotropy is for 0 K, and includes the dipolar energy. We haven't tested the orbital moments against measurements.", "The remaining notes are on the crystal's structure and ground state.", "r²SCAN can give a metal moments that are too large, or that the real one lacks, and can choose the wrong order."], "values": {"anisotropy_constant_MJ_per_m3": 0.08, "anisotropy_energy_meV_per_magnetic_atom": 0.022, "easy_axis": "a", "hard_axis": "c", "direction_is_clear_of_the_k_point_error": true, "anisotropy_field_T": 0.37, "magnetic_hardness_parameter": 0.58, "bound_on_the_energy_product_kJ_per_m3": 60, "spin_magnetisation_T": 0.55, "orbital_moments_μB": {"spins along a": {"Ti": -0.019, "Mn": 0.027}, "spins along b": {"Ti": -0.019, "Mn": 0.025}}}, "structure": {"cell": {"a": 6.366, "b": 3.603, "c": 7.636}, "sites": [["Ti", "4c", 0.0472, 0.25, 0.1789], ["Mn", "4c", 0.1352, 0.25, 0.5619], ["As", "4c", 0.2465, 0.25, 0.8692]], "relaxed_in": "r²SCAN", "starting_structure": "a calculated one from the Open Quantum Materials Database"}, "ground_state": {"method": "r²SCAN", "program": "dft", "energy_above_hull_meV_per_atom": 0, "magnetic_order": "ferrimagnetic"}, "notes_on_the_results": {"notes": ["Spin–orbit coupling is added to the collinear state by second variation. In r²SCAN the spin moments within atomic spheres are Ti −0.63, Mn 2.84 μB. The magnetic atoms are taken to be those of Mn.", "The easiest direction is a. Spins along b cost 0.0218 meV per magnetic atom more, and along c, the hardest, 0.1156. The barrier between the first two is K = 0.080 MJ/m³, to within about 0.005 from the k-points and how they are summed.", "In meV per magnetic atom, the energy along b less that along a is made of +0.0396 from spin–orbit coupling in second variation with smearing, +0.0018 from removing the smearing and −0.0196 from the dipolar fields between the atoms (without a sample's shape). Half the change in each element's spin–orbit energy is Ti +0.0063, Mn +0.0335, As −0.0005. That splits what two elements cause together equally between them, and would add up to the first part if second order were exact.", "Orbital moments are means over a site's atoms, projected on orthogonalised (Löwdin) atomic orbitals, in second variation, and positive where parallel to the atom's spin.", "The dipolar part is summed over the spin density of the run without spin–orbit coupling. It leaves out each atom's field on itself, taking an atom to be all the points that lie nearest to it. With touching spheres as the atoms, it would be −0.019 meV per magnetic atom, in place of −0.020.", "In its projected form, r²SCAN sees the spin density only along the direction that is being tested, so a tilt of the spins away from that direction has no exchange field. Symmetry lets the spins cant when they lie along some of these directions. The projected form leaves out the energy of that canting, which can exceed the whole anisotropy, and reverse its sign.", "The finest k-mesh has 2,000 points. The directions' energies are summed on it by tetrahedra, which have no smearing but converge more slowly with the k-mesh. The density, the spin and orbital moments and the elements' shares have a Gaussian smearing of 0.1 eV. The PAW data and the cutoff, of 528 eV, are the defaults of the DFT code."]}, "run_times": {"this_property": ["r²SCAN single point (12 atoms, 250 k-points, spin-polarised): 1.8 min on 4 vCPUs (Intel Xeon).", "NumPy and SciPy, dipolar sum over the spin density: 15 s on 4 vCPUs (Intel Xeon).", "r²SCAN single point with force-theorem magnetic anisotropy, continued from the converged state (12 atoms, 250 k-points, 2,000-point k-mesh for the non-self-consistent bands, spin-polarised): 14 min on 4 vCPUs (Intel Xeon).", "Together these used 64 vCPU-minutes."]}}